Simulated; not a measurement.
{"formula": "FrGeCl3", "space_group": "R3m", "property": "band gap", "method": {"name": "HSE06, without phonons or spin–orbit coupling, but for the values that name the coupling", "program": "dft", "known_error": "In our tests on 31 oxides and halides of Zn, Cd, Ga, In, Ge, Sn or Sb, HSE06's gap was nearly always narrower than the measured one, by 0.55 eV on average."}, "notes": ["The change that spin–orbit coupling makes to the gap is from HSE06 made self-consistent with it.", "If this is a halide perovskite, its gap with the coupling is far too narrow: in our tests by 0.5 eV with germanium, and in static cubic cells by 1.1 to 2.1 with tin and 1.5 with lead.", "Coordinates of k are in the reciprocal axes of the conventional cell.", "The remaining notes are on the crystal's structure and ground state.", "Nearly all the compounds of Fr from which the hull is built are copies of like elements' compounds, so a missing competing phase is likelier than usual."], "values": {"band_gap_eV": 2.62, "gap_type": "direct", "valence_top_at": "zone-boundary point k = (0, 1, 0.5)", "conduction_bottom_at": "zone-boundary point k = (0, 1, 0.5)", "least_direct_gap_eV": 2.62, "band_gap_with_spin_orbit_eV": 2.54, "least_direct_gap_with_spin_orbit_eV": 2.54}, "structure": {"cell": {"a": 7.637, "c": 9.343}, "sites": [["Fr", "3a", 0, 0, 0], ["Ge", "3a", 0, 0, 0.4862], ["Cl", "9b", 0.1518, 0.8482, 0.3499]], "relaxed_in": "r²SCAN+rVV10", "starting_structure": "a guess, made by putting other elements into another crystal's structure, with its cell estimated from like compounds, by learned potentials and a fit to DFT's volumes"}, "ground_state": {"method": "r²SCAN+rVV10", "program": "dft", "energy_above_hull_meV_per_atom": 0, "band_gap_eV": 2.17, "band_gap_with_spin_orbit_eV": 2.09, "magnetic_order": "none"}, "run_times": {"this_property": ["HSE06 single point with band energies, 2 runs (5 atoms, bands at 1 k-point): 8 s (54 k-points) and 8 s (3×3×3 k-mesh) on 16 vCPUs (AMD EPYC).", "HSE06+SOC single point with band energies (5 atoms, 3×3×3 k-mesh, bands at 1 k-point): 2.4 min on 16 vCPUs (Intel Xeon).", "Together these used 43 vCPU-minutes."]}}